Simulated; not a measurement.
{"formula": "Ca2MgIn6", "space_group": "P6/mmm", "property": "relaxed structure and formation energy", "method": {"name": "r²SCAN", "program": "dft", "known_error": "On alloys and other crystals with few anions or none in our tests, it missed measured formation enthalpies by 0.05 eV per atom and volumes by 1.5% on average. Its competing phases and elements may have used any of our builds. Put on one zero, their energies agreed within 0.13 meV per atom in nine of ten, but about one magnetic run in fifty ended in another state."}, "notes": ["A learned potential took the relaxation's first steps, and DFT finished it. No distortion of lower symmetry was looked for, except any that an order of spins or orbitals brings, so the crystal may be unstable against one.", "The hull is built from a list of measured and predicted phases of these elements, in the same method. Most of those were relaxed by a learned potential and then loosely by DFT, which in a few left the potential's cell as it was.", "The states at the Fermi level are averaged over about 0.1 eV.", "The formation energy is relative to fcc Ca, hcp Mg and tetragonal In.", "Our list of phases has no other structure of this formula, so none was compared."], "values": {"formation_energy_eV_per_atom": -0.338, "energy_above_hull_meV_per_atom": 93, "cohesive_energy_eV_per_atom": 2.59, "band_gap_eV": 0.0, "states_at_fermi_level_per_eV_per_atom": 0.4, "unenhanced_sommerfeld_coefficient_mJ_per_K2_per_mol_of_atoms": 0.94, "density_g_per_cm3": 5.65, "volume_Å3_per_atom": 25.9, "magnetic_order": "none", "dimensions_of_bonding": 3, "is_polar": false, "nearest_neighbours_Å": {"In–In": 2.88, "Mg–In": 3.38, "Ca–In": 3.42}, "neighbours": {"Ca": "12 In at 3.42 Å and 2 Ca at 3.53 Å", "Mg": "12 In at 3.38 Å and 2 Mg at 3.53 Å", "In": "5 In (2 at 2.88, 1 at 2.98 and 2 at 3.53 Å), 2 Mg at 3.38 Å and 4 Ca at 3.42 Å"}, "lowest_mixture_of_other_formulas": [{"formula": "CaIn2", "space_group": "P6_3/mmc", "share_of_atoms": 0.667, "formation_energy_eV_per_atom": -0.594, "structure_is_from": "the Materials Project"}, {"formula": "Mg2In5", "space_group": "P4/mbm", "share_of_atoms": 0.222, "formation_energy_eV_per_atom": -0.096, "structure_is_by_analogy": true}, {"formula": "Mg3In4", "space_group": "Cmmm", "share_of_atoms": 0.111, "formation_energy_eV_per_atom": -0.123, "structure_is_by_analogy": true}], "energy_above_that_mixture_meV_per_atom": 93}, "structure": {"cell": {"a": 8.735, "c": 3.527}, "sites": [["Ca", "2c", "1/3", "2/3", 0], ["Mg", "1a", 0, 0, 0], ["In", "6k", 0.3295, 0, 0.5]], "relaxed_in": "r²SCAN", "before_relaxation": {"source": "a calculated one from the Alexandria database", "space_group": "P6/mmm", "cell": {"a": 8.881, "c": 3.481}, "sites": [["Ca", "2c", "1/3", "2/3", 0], ["Mg", "1a", 0, 0, 0], ["In", "6k", 0.3298, 0, 0.5]]}}, "notes_on_the_results": {"notes": ["No lower state came from starting with parallel or opposed spins."]}, "run_times": {"relaxation_and_ground_state": ["The learned potential PET-MAD, first guess at the structure, which DFT may not use (9 atoms): 13 s on 4 vCPUs (AMD EPYC).", "r²SCAN single point, 7 runs: from 11 s (9 atoms, 160 k-points, light settings) to 29 s (9 atoms, 160 k-points, spin-polarised, light settings) on 4 vCPUs (Intel Xeon), summing to 2.4 min.", "r²SCAN single point (18 atoms, 80 k-points, spin-polarised, light settings): 21 s on 16 vCPUs (Intel Xeon).", "r²SCAN relaxation, 2 runs (9 atoms): 7 s (504 k-points, 4 steps) and 11 s (275 k-points, 6 steps) on 16 vCPUs.", "r²SCAN single point with band energies (9 atoms, 275 k-points, bands at 118 k-points): 7 s on 16 vCPUs (Intel Xeon).", "Together these used 23 vCPU-minutes."]}}